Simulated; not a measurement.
{"material": "amorphous Al₀.₉Sc₀.₁O₁.₀₉N₀.₂₇ on Si", "family": "amorphous insulators on silicon, germanium and other cubic channels", "design": {"channel": "Si", "host": "Al", "guest": "Sc", "share": 0.1, "nitrogen": 0.2}, "what": "one periodic stack of amorphous Al₀.₉Sc₀.₁O₁.₀₉N₀.₂₇ and Si(001), with two interfaces", "formula": "Al53Sc6N19O76Si88", "method": "A stack is periodic, with two abrupt interfaces on Si(001), and has no native oxide, interlayer, hydrogen or fixed charge. The insulator has just enough extra anions to take the electrons of the faces' cut bonds. The insulator was melted and quenched between the faces by the learned potential PET-MAD, with every mass set to 25 u, under restraints that keep the channel whole, its back bonds free of anions, the anions apart and the film unpolarised. Then r²SCAN relaxed it for up to about eight steps at one k-point, with the channel's inner planes held, and lined up the two sides by the potentials at their atoms. The insulator's edges are medians over 6 cells of the glass alone, which PET-MAD quenched and r²SCAN relaxed. They are from PBE0 with 1/ε∞ of exact exchange, in one snapshot of PET-MAD's zero-point and 300 K vibrations. The channel's edges are HSE06's at r²SCAN's lattice, with the valence edge raised as spin–orbit coupling raises r²SCAN's. The code is our DFT code, but for the channel's lattice and spin–orbit shift and the glass's ε∞, which are VASP's.", "check_against_measurements": {"summary": "This method failed its check, against internal photoemission from one group on 12 channels and photoemission from seven groups on silicon. Between channels, a change in the insulator's conduction edge over the channel's valence edge was 0.68 eV off (root mean square), where 0.5 was allowed and predicting no change gives 0.70. A change of insulator was 0.69 eV off for electrons, against 0.64, and 0.87 for holes, against 0.92. Without silica, both were about twice as far off as predicting no change. Against internal photoemission, the conduction edges of insulators other than silica lay 0.5 eV too low on silicon, on average, and 0.5 eV too high on germanium. Barriers for holes were 0.7 eV too high on average, and Al₂O₃'s and HfO₂'s on silicon 0.9 to 2.3 eV too high. Nine of the alloy channels weren't compared, SiGe among them. The channel's gap, which the barrier for electrons subtracts, is unchecked, as are the density, the permittivity and the bonds.", "properties": {}}, "caveats": ["The potential feels no long-range field, and it sets where the ions near the interface end up, and so the interface's dipole. Melting eight pairs again in r²SCAN moved their mean barriers by up to 0.7 eV, and the standard errors leave that out.", "A stack has a gap if r²SCAN gives it over 0.3 eV at its one k-point. The others are averaged in, and the mean is unsound if they are the majority.", "By our own rule, a cell is partly crystallised if its cations' strongest Bragg peak is over half a perfect crystal's. Glassy ones have 0.15 to 0.4 of it, and some lie between.", "The hybrid's gaps of these glasses can miss those of real films by about 2 eV either way. Silica's is 9.9 eV against a measured 8.9 (Afanas'ev and Stesmans, 2000)."], "why_null": "On silicon, melts by this potential put the conduction edges of Al₂O₃, AlN and ZrO₂ 0.9 to 1.7 eV below those from internal photoemission, so such melts' barriers are left null where the cations are mostly Al or mostly Zr.", "against_photoemission": "This very pair wasn't compared. In the check's Al₂O₃ on Si, the insulator's conduction edge over the channel's valence edge is 1.37 eV below the median of 4 series of measurements (whose values span 0.6 eV), and the barrier for holes is 1.87 eV above the median of 6 series of measurements (whose values span 1.0 eV). Nitrogen moves the valence edge, and this design may miss by another amount.", "this_stack": {"electron_barrier_ev": null, "hole_barrier_ev": null, "r2scan_gap_at_one_k_point_ev": 0.462}, "mean_of_all_stacks": {"electron_barrier_ev": null, "hole_barrier_ev": null, "percent_with_a_gap": 100.0}, "partly_crystallised": false, "strongest_bragg_peak_of_the_cations": 0.236, "mean_atom_of_the_channel_faces": {"bonds_to_insulator_anions": 1.938, "bonds_to_insulator_cations": 0.062, "bonds_along_the_face": 0.0, "share_with_under_four_bonds": 0.062}, "largest_force_left_ev_angstrom": 0.077, "quench_ps": 13.8, "structure_from_learned_potential": {"lattice_angstrom": [[10.88, 0.0, 0.0], [0.0, 10.88, 0.0], [0.0, 0.0, 31.45]], "sites_fractional": [["Si", 0.0205, 0.014, 0.4289], ["Si", 0.2225, 0.229, 0.4377], ["Si", 0.9959, 0.4911, 0.4353], ["Si", 0.2801, 0.7745, 0.4307], ["Si", 0.4799, 0.9897, 0.4319], ["Si", 0.7798, 0.282, 0.4392], ["Si", 0.5334, 0.5278, 0.43], ["Si", 0.7279, 0.7465, 0.4375], ["Si", 0.1257, 0.3745, 0.3899], ["Si", 0.3713, 0.1332, 0.3906], ["Si", 0.1326, 0.8758, 0.3871], ["Si", 0.3828, 0.6278, 0.3883], ["Si", 0.6375, 0.3779, 0.3902], ["Si", 0.8741, 0.1313, 0.391], ["Si", 0.6248, 0.8811, 0.3897], ["Si", 0.8782, 0.6347, 0.3938], ["Si", 0.0005, 0.2508, 0.3461], ["Si", 0.2545, 0.0051, 0.3453], ["Si", 0.0013, 0.7511, 0.3469], ["Si", 0.2521, 0.5008, 0.3472], ["Si", 0.5035, 0.2541, 0.348], ["Si", 0.7521, 0.0041, 0.3471], ["Si", 0.504, 0.7543, 0.3452], ["Si", 0.7572, 0.5065, 0.3471], ["Si", 0.125, 0.125, 0.3027], ["Si", 0.375, 0.375, 0.3027], ["Si", 0.125, 0.625, 0.3027], ["Si", 0.375, 0.875, 0.3027], ["Si", 0.625, 0.125, 0.3027], ["Si", 0.875, 0.375, 0.3027], ["Si", 0.625, 0.625, 0.3027], ["Si", 0.875, 0.875, 0.3027], ["Si", 0.0, 0.0, 0.2594], ["Si", 0.25, 0.25, 0.2594], ["Si", 0.0, 0.5, 0.2594], ["Si", 0.25, 0.75, 0.2594], ["Si", 0.5, 0.0, 0.2594], ["Si", 0.75, 0.25, 0.2594], ["Si", 0.5, 0.5, 0.2594], ["Si", 0.75, 0.75, 0.2594], ["Si", 0.125, 0.375, 0.2162], ["Si", 0.375, 0.125, 0.2162], ["Si", 0.125, 0.875, 0.2162], ["Si", 0.375, 0.625, 0.2162], ["Si", 0.625, 0.375, 0.2162], ["Si", 0.875, 0.125, 0.2162], ["Si", 0.625, 0.875, 0.2162], ["Si", 0.875, 0.625, 0.2162], ["Si", 0.0, 0.25, 0.173], ["Si", 0.25, 0.0, 0.173], ["Si", 0.0, 0.75, 0.173], ["Si", 0.25, 0.5, 0.173], ["Si", 0.5, 0.25, 0.173], ["Si", 0.75, 0.0, 0.173], ["Si", 0.5, 0.75, 0.173], ["Si", 0.75, 0.5, 0.173], ["Si", 0.125, 0.125, 0.1297], ["Si", 0.375, 0.375, 0.1297], ["Si", 0.125, 0.625, 0.1297], ["Si", 0.375, 0.875, 0.1297], ["Si", 0.625, 0.125, 0.1297], ["Si", 0.875, 0.375, 0.1297], ["Si", 0.625, 0.625, 0.1297], ["Si", 0.875, 0.875, 0.1297], ["Si", 0.9994, 0.0029, 0.0867], ["Si", 0.2487, 0.2494, 0.0853], ["Si", 0.0028, 0.5003, 0.0866], ["Si", 0.2515, 0.7472, 0.0858], ["Si", 0.4981, 0.0024, 0.0861], ["Si", 0.7521, 0.2464, 0.086], ["Si", 0.5028, 0.5006, 0.0855], ["Si", 0.7453, 0.7486, 0.0858], ["Si", 0.129, 0.3809, 0.0418], ["Si", 0.3721, 0.1228, 0.0411], ["Si", 0.1211, 0.8731, 0.0452], ["Si", 0.3758, 0.6225, 0.041], ["Si", 0.628, 0.3709, 0.043], ["Si", 0.8812, 0.1281, 0.0411], ["Si", 0.6183, 0.8756, 0.0424], ["Si", 0.8739, 0.6204, 0.0441], ["Si", 0.9957, 0.2702, 0.9978], ["Si", 0.2607, 0.9718, 0.001], ["Si", 0.9774, 0.768, 0.0033], ["Si", 0.2717, 0.4828, 0.9958], ["Si", 0.4798, 0.2718, 0.0005], ["Si", 0.7704, 0.9799, 0.0021], ["Si", 0.4689, 0.7712, 0.9981], ["Si", 0.7817, 0.4663, 0.0016], ["Al", 0.2925, 0.3261, 0.8598], ["Al", 0.9888, 0.0128, 0.8422], ["O", 0.8682, 0.595, 0.6751], ["O", 0.7918, 0.4498, 0.6054], ["N", 0.6463, 0.5635, 0.8745], ["O", 0.0354, 0.3173, 0.7986], ["N", 0.2512, 0.472, 0.7599], ["Al", 0.3227, 0.9206, 0.9241], ["O", 0.1672, 0.9451, 0.5391], ["O", 0.2299, 0.7225, 0.4759], ["Sc", 0.1558, 0.5539, 0.513], ["O", 0.4653, 0.9887, 0.9155], ["Al", 0.8328, 0.7421, 0.6966], ["O", 0.8866, 0.3685, 0.9854], ["O", 0.8905, 0.3834, 0.4447], ["Al", 0.6232, 0.8828, 0.7324], ["Al", 0.7241, 0.723, 0.8569], ["N", 0.617, 0.4629, 0.6838], ["O", 0.2127, 0.0209, 0.9509], ["Al", 0.2456, 0.8025, 0.5278], ["Al", 0.4968, 0.9021, 0.5664], ["Al", 0.3619, 0.9477, 0.7544], ["O", 0.781, 0.2944, 0.6789], ["O", 0.7933, 0.0863, 0.6303], ["O", 0.9019, 0.89, 0.5598], ["Al", 0.1761, 0.323, 0.7702], ["Al", 0.7367, 0.5323, 0.6474], ["O", 0.0624, 0.4007, 0.5444], ["O", 0.7676, 0.7161, 0.802], ["O", 0.5721, 0.2644, 0.7274], ["O", 0.1644, 0.5514, 0.6828], ["Al", 0.3621, 0.6049, 0.7673], ["Al", 0.6754, 0.6216, 0.7675], ["Al", 0.8529, 0.1737, 0.5266], ["N", 0.1381, 0.6944, 0.5502], ["Al", 0.0139, 0.9478, 0.5223], ["O", 0.3894, 0.097, 0.7351], ["O", 0.0998, 0.9506, 0.7118], ["Al", 0.5142, 0.3254, 0.6743], ["O", 0.4959, 0.8674, 0.623], ["Al", 0.5242, 0.4912, 0.8411], ["O", 0.1782, 0.7062, 0.7412], ["Al", 0.4029, 0.3692, 0.5037], ["O", 0.7612, 0.488, 0.7601], ["N", 0.7397, 0.2297, 0.4866], ["Al", 0.7023, 0.2448, 0.8425], ["O", 0.5687, 0.3364, 0.8248], ["Al", 0.4807, 0.1514, 0.9111], ["N", 0.1779, 0.781, 0.6453], ["O", 0.7415, 0.0504, 0.5338], ["N", 0.004, 0.412, 0.72], ["O", 0.4522, 0.0691, 0.8168], ["O", 0.9232, 0.9014, 0.8723], ["O", 0.3672, 0.4724, 0.8655], ["Al", 0.7405, 0.008, 0.6759], ["Al", 0.1417, 0.0819, 0.5718], ["O", 0.5108, 0.0606, 0.5621], ["O", 0.5062, 0.8779, 0.7711], ["N", 0.8009, 0.8591, 0.6516], ["Al", 0.1046, 0.5484, 0.7417], ["Al", 0.2184, 0.5309, 0.8941], ["O", 0.3773, 0.8837, 0.4433], ["O", 0.236, 0.5271, 0.9484], ["O", 0.7578, 0.8078, 0.4829], ["Al", 0.4943, 0.7685, 0.8145], ["O", 0.5313, 0.2248, 0.9558], ["O", 0.7564, 0.7526, 0.9135], ["O", 0.3955, 0.8208, 0.5387], ["O", 0.0002, 0.3413, 0.6398], ["Sc", 0.6277, 0.8952, 0.9218], ["O", 0.5763, 0.976, 0.6874], ["O", 0.1438, 0.3911, 0.8741], ["Al", 0.013, 0.4961, 0.6649], ["O", 0.2223, 0.9507, 0.7842], ["O", 0.9378, 0.7711, 0.7409], ["Al", 0.3002, 0.4677, 0.7005], ["Al", 0.0922, 0.838, 0.7541], ["Al", 0.9289, 0.6989, 0.7952], ["O", 0.7138, 0.0128, 0.9562], ["Al", 0.7046, 0.3622, 0.725], ["O", 0.3003, 0.4519, 0.5379], ["O", 0.6511, 0.8348, 0.5664], ["N", 0.2603, 0.1957, 0.5762], ["N", 0.3494, 0.8562, 0.9779], ["Al", 0.433, 0.1964, 0.5788], ["O", 0.8752, 0.8746, 0.9933], ["O", 0.6301, 0.6343, 0.445], ["O", 0.5032, 0.2694, 0.5323], ["N", 0.6002, 0.8498, 0.8525], ["O", 0.478, 0.468, 0.4715], ["Sc", 0.7338, 0.2675, 0.6163], ["O", 0.3758, 0.3758, 0.9898], ["Al", 0.2031, 0.7791, 0.8388], ["Al", 0.6548, 0.6289, 0.9297], ["N", 0.5223, 0.6037, 0.7947], ["N", 0.2661, 0.2834, 0.4842], ["O", 0.538, 0.0473, 0.4737], ["Sc", 0.2731, 0.0724, 0.8383], ["O", 0.0046, 0.1073, 0.5368], ["O", 0.9938, 0.557, 0.7846], ["O", 0.9302, 0.135, 0.7125], ["Al", 0.2612, 0.7163, 0.6902], ["O", 0.0581, 0.7997, 0.8102], ["Al", 0.7586, 0.8896, 0.5299], ["O", 0.0207, 0.5539, 0.6122], ["Sc", 0.47, 0.2208, 0.7773], ["O", 0.2927, 0.044, 0.6583], ["Al", 0.1153, 0.6808, 0.6047], ["O", 0.0555, 0.0123, 0.6186], ["O", 0.6282, 0.6546, 0.6368], ["O", 0.7291, 0.517, 0.9566], ["O", 0.6142, 0.1392, 0.8772], ["O", 0.1542, 0.6695, 0.8767], ["O", 0.1191, 0.1191, 0.4443], ["N", 0.3502, 0.3223, 0.6826], ["O", 0.7149, 0.1028, 0.8092], ["O", 0.9648, 0.0468, 0.7869], ["N", 0.0813, 0.1343, 0.8657], ["O", 0.0683, 0.2272, 0.9554], ["Al", 0.8947, 0.9632, 0.6123], ["Al", 0.7998, 0.4868, 0.8721], ["Al", 0.1553, 0.9405, 0.6569], ["Al", 0.604, 0.1398, 0.5127], ["O", 0.2903, 0.2579, 0.8074], ["O", 0.3326, 0.7291, 0.8093], ["Al", 0.8203, 0.1128, 0.763], ["Al", 0.5531, 0.6196, 0.6877], ["O", 0.5393, 0.2492, 0.6237], ["O", 0.8866, 0.6216, 0.8618], ["O", 0.8061, 0.2758, 0.7641], ["Al", 0.297, 0.1728, 0.6959], ["Al", 0.6548, 0.8047, 0.6214], ["Sc", 0.9688, 0.7465, 0.9006], ["Al", 0.0571, 0.0828, 0.7401], ["Al", 0.2023, 0.3152, 0.5398], ["O", 0.2573, 0.9022, 0.8725], ["O", 0.9721, 0.938, 0.4702], ["Al", 0.0135, 0.2942, 0.8539], ["O", 0.0247, 0.7193, 0.958], ["O", 0.5463, 0.7295, 0.9533], ["N", 0.3207, 0.1907, 0.8928], ["Al", 0.1637, 0.1534, 0.9194], ["N", 0.6662, 0.7234, 0.7199], ["O", 0.3516, 0.8593, 0.7062], ["O", 0.7515, 0.9889, 0.7336], ["Al", 0.913, 0.4092, 0.7704], ["Al", 0.4278, 0.9447, 0.6654], ["N", 0.843, 0.3337, 0.8588], ["Al", 0.5963, 0.0171, 0.8371], ["O", 0.1689, 0.1956, 0.7327], ["Al", 0.9409, 0.2818, 0.688], ["Al", 0.9513, 0.4039, 0.5875], ["N", 0.3933, 0.6133, 0.7059], ["O", 0.8594, 0.2685, 0.5705]]}, "structure_after_r2scan": {"lattice_angstrom": [[10.88, 0.0, 0.0], [0.0, 10.88, 0.0], [0.0, 0.0, 31.45]], "sites_fractional": [["Si", 0.0202, 0.0135, 0.4292], ["Si", 0.2195, 0.2308, 0.4385], ["Si", 0.9949, 0.4903, 0.4403], ["Si", 0.2769, 0.7722, 0.4314], ["Si", 0.4777, 0.9872, 0.4323], ["Si", 0.7784, 0.2802, 0.4402], ["Si", 0.5298, 0.5251, 0.4305], ["Si", 0.7275, 0.742, 0.4378], ["Si", 0.1222, 0.3782, 0.39], ["Si", 0.3701, 0.1335, 0.3905], ["Si", 0.1304, 0.8737, 0.3871], ["Si", 0.3795, 0.626, 0.3884], ["Si", 0.6357, 0.3755, 0.3906], ["Si", 0.8729, 0.131, 0.3912], ["Si", 0.6252, 0.8799, 0.3897], ["Si", 0.8806, 0.6287, 0.3938], ["Si", 0.0007, 0.2508, 0.3468], ["Si", 0.2532, 0.004, 0.346], ["Si", 0.9993, 0.7492, 0.3469], ["Si", 0.2506, 0.4993, 0.347], ["Si", 0.5028, 0.2533, 0.3479], ["Si", 0.7518, 0.0036, 0.3472], ["Si", 0.5028, 0.753, 0.346], ["Si", 0.7558, 0.5052, 0.3478], ["Si", 0.125, 0.125, 0.3027], ["Si", 0.375, 0.375, 0.3027], ["Si", 0.125, 0.625, 0.3027], ["Si", 0.375, 0.875, 0.3027], ["Si", 0.625, 0.125, 0.3027], ["Si", 0.875, 0.375, 0.3027], ["Si", 0.625, 0.625, 0.3027], ["Si", 0.875, 0.875, 0.3027], ["Si", 0.0, 0.0, 0.2594], ["Si", 0.25, 0.25, 0.2594], ["Si", 0.0, 0.5, 0.2594], ["Si", 0.25, 0.75, 0.2594], ["Si", 0.5, 0.0, 0.2594], ["Si", 0.75, 0.25, 0.2594], ["Si", 0.5, 0.5, 0.2594], ["Si", 0.75, 0.75, 0.2594], ["Si", 0.125, 0.375, 0.2162], ["Si", 0.375, 0.125, 0.2162], ["Si", 0.125, 0.875, 0.2162], ["Si", 0.375, 0.625, 0.2162], ["Si", 0.625, 0.375, 0.2162], ["Si", 0.875, 0.125, 0.2162], ["Si", 0.625, 0.875, 0.2162], ["Si", 0.875, 0.625, 0.2162], ["Si", 0.0, 0.25, 0.173], ["Si", 0.25, 0.0, 0.173], ["Si", 0.0, 0.75, 0.173], ["Si", 0.25, 0.5, 0.173], ["Si", 0.5, 0.25, 0.173], ["Si", 0.75, 0.0, 0.173], ["Si", 0.5, 0.75, 0.173], ["Si", 0.75, 0.5, 0.173], ["Si", 0.125, 0.125, 0.1297], ["Si", 0.375, 0.375, 0.1297], ["Si", 0.125, 0.625, 0.1297], ["Si", 0.375, 0.875, 0.1297], ["Si", 0.625, 0.125, 0.1297], ["Si", 0.875, 0.375, 0.1297], ["Si", 0.625, 0.625, 0.1297], ["Si", 0.875, 0.875, 0.1297], ["Si", 0.9983, 0.0025, 0.0872], ["Si", 0.2493, 0.2483, 0.0859], ["Si", 0.0017, 0.4996, 0.0864], ["Si", 0.251, 0.7468, 0.0866], ["Si", 0.4987, 0.0013, 0.086], ["Si", 0.752, 0.247, 0.0855], ["Si", 0.5037, 0.4988, 0.0854], ["Si", 0.745, 0.7474, 0.0855], ["Si", 0.128, 0.3772, 0.0426], ["Si", 0.3697, 0.12, 0.0413], ["Si", 0.1185, 0.8707, 0.0462], ["Si", 0.3716, 0.6181, 0.0423], ["Si", 0.6269, 0.3698, 0.0412], ["Si", 0.878, 0.124, 0.041], ["Si", 0.6171, 0.8731, 0.042], ["Si", 0.871, 0.6181, 0.043], ["Si", 0.9959, 0.2641, 0.9995], ["Si", 0.2571, 0.9678, 0.0021], ["Si", 0.9771, 0.766, 0.004], ["Si", 0.2697, 0.4773, 0.9967], ["Si", 0.4769, 0.2671, 0.0004], ["Si", 0.7697, 0.9756, 0.0012], ["Si", 0.4639, 0.7661, 0.0004], ["Si", 0.784, 0.4618, 0.9991], ["Al", 0.2829, 0.3171, 0.8617], ["Al", 0.9754, 0.0055, 0.8444], ["O", 0.86, 0.5884, 0.6764], ["O", 0.7853, 0.4433, 0.6073], ["N", 0.6323, 0.555, 0.8777], ["O", 0.025, 0.311, 0.8014], ["N", 0.2429, 0.4635, 0.7616], ["Al", 0.3143, 0.9102, 0.9255], ["O", 0.1608, 0.9385, 0.5399], ["O", 0.2262, 0.7202, 0.4764], ["Sc", 0.1541, 0.5451, 0.5146], ["O", 0.4564, 0.9788, 0.9164], ["Al", 0.8236, 0.7353, 0.6978], ["O", 0.8892, 0.3634, 0.9852], ["O", 0.8883, 0.3816, 0.4463], ["Al", 0.615, 0.8757, 0.7341], ["Al", 0.718, 0.7082, 0.8601], ["N", 0.6096, 0.4563, 0.6852], ["O", 0.206, 0.0124, 0.9522], ["Al", 0.2403, 0.7966, 0.5287], ["Al", 0.4911, 0.8981, 0.5671], ["Al", 0.3546, 0.9416, 0.7556], ["O", 0.7725, 0.2859, 0.6808], ["O", 0.7874, 0.0789, 0.6315], ["O", 0.8962, 0.884, 0.5604], ["Al", 0.1657, 0.3156, 0.7726], ["Al", 0.7279, 0.5258, 0.6488], ["O", 0.0602, 0.394, 0.547], ["O", 0.7654, 0.7017, 0.8058], ["O", 0.5636, 0.2589, 0.7295], ["O", 0.1562, 0.5419, 0.6843], ["Al", 0.3545, 0.5959, 0.7692], ["Al", 0.6691, 0.6138, 0.7703], ["Al", 0.8483, 0.1691, 0.5273], ["N", 0.136, 0.6865, 0.5515], ["Al", 0.0077, 0.9433, 0.5229], ["O", 0.3832, 0.0899, 0.7359], ["O", 0.0904, 0.9434, 0.7123], ["Al", 0.5075, 0.319, 0.6758], ["O", 0.4867, 0.8621, 0.6234], ["Al", 0.5151, 0.483, 0.8432], ["O", 0.1685, 0.6986, 0.7417], ["Al", 0.4002, 0.3686, 0.5053], ["O", 0.7528, 0.4805, 0.7613], ["N", 0.7363, 0.226, 0.4871], ["Al", 0.6931, 0.2362, 0.8445], ["O", 0.5582, 0.3278, 0.8265], ["Al", 0.4716, 0.141, 0.912], ["N", 0.1735, 0.7735, 0.6462], ["O", 0.7373, 0.0448, 0.534], ["N", 0.9948, 0.4055, 0.7221], ["O", 0.4408, 0.0578, 0.8172], ["O", 0.9124, 0.886, 0.8713], ["O", 0.3567, 0.4638, 0.8665], ["Al", 0.7327, 0.0004, 0.6769], ["Al", 0.137, 0.0752, 0.5725], ["O", 0.5083, 0.0563, 0.5628], ["O", 0.4975, 0.8696, 0.7725], ["N", 0.7936, 0.8518, 0.6525], ["Al", 0.0961, 0.5404, 0.7434], ["Al", 0.209, 0.5216, 0.8955], ["O", 0.3754, 0.8811, 0.4426], ["O", 0.2298, 0.5211, 0.9497], ["O", 0.7543, 0.8023, 0.4836], ["Al", 0.4865, 0.7605, 0.8163], ["O", 0.5264, 0.2175, 0.9557], ["O", 0.7441, 0.7459, 0.9167], ["O", 0.3905, 0.8177, 0.5388], ["O", 0.9899, 0.3337, 0.6418], ["Sc", 0.6202, 0.8887, 0.9237], ["O", 0.5687, 0.9666, 0.6883], ["O", 0.1344, 0.3814, 0.8764], ["Al", 0.0038, 0.4887, 0.6668], ["O", 0.2117, 0.9469, 0.7837], ["O", 0.9292, 0.7667, 0.7416], ["Al", 0.2917, 0.4591, 0.7024], ["Al", 0.0865, 0.832, 0.7549], ["Al", 0.9235, 0.6955, 0.7944], ["O", 0.7134, 0.0083, 0.955], ["Al", 0.6971, 0.3554, 0.7268], ["O", 0.3001, 0.4458, 0.5415], ["O", 0.6453, 0.8303, 0.5676], ["N", 0.257, 0.1878, 0.5768], ["N", 0.3461, 0.8518, 0.98], ["Al", 0.4293, 0.1908, 0.5793], ["O", 0.8762, 0.8723, 0.9917], ["O", 0.6282, 0.6312, 0.444], ["O", 0.4995, 0.265, 0.5329], ["N", 0.5941, 0.8398, 0.8538], ["O", 0.4738, 0.4671, 0.4722], ["Sc", 0.7287, 0.261, 0.6175], ["O", 0.3762, 0.3737, 0.9888], ["Al", 0.1937, 0.768, 0.8407], ["Al", 0.6433, 0.6211, 0.9317], ["N", 0.5147, 0.5957, 0.7966], ["N", 0.2612, 0.2874, 0.4849], ["O", 0.5335, 0.0438, 0.4745], ["Sc", 0.2628, 0.0628, 0.8392], ["O", 0.9997, 0.1024, 0.5377], ["O", 0.9849, 0.5514, 0.7862], ["O", 0.9239, 0.1284, 0.7147], ["Al", 0.254, 0.7078, 0.6917], ["O", 0.0533, 0.79, 0.8105], ["Al", 0.7529, 0.8838, 0.5308], ["O", 0.0142, 0.5466, 0.6138], ["Sc", 0.4606, 0.2136, 0.7789], ["O", 0.2843, 0.0367, 0.6599], ["Al", 0.1104, 0.6723, 0.606], ["O", 0.0486, 0.0046, 0.6194], ["O", 0.6204, 0.6497, 0.6391], ["O", 0.7428, 0.5049, 0.9499], ["O", 0.6025, 0.129, 0.8776], ["O", 0.1443, 0.6591, 0.8778], ["O", 0.1184, 0.1192, 0.4439], ["N", 0.3441, 0.3146, 0.6846], ["O", 0.7059, 0.0948, 0.8102], ["O", 0.9566, 0.0384, 0.7887], ["N", 0.0715, 0.1245, 0.8675], ["O", 0.0662, 0.2209, 0.9569], ["Al", 0.8879, 0.9554, 0.6131], ["Al", 0.786, 0.471, 0.8865], ["Al", 0.1478, 0.9328, 0.6579], ["Al", 0.6013, 0.1362, 0.5132], ["O", 0.2802, 0.2492, 0.8092], ["O", 0.3237, 0.7219, 0.8106], ["Al", 0.813, 0.1054, 0.7643], ["Al", 0.5457, 0.6127, 0.69], ["O", 0.5343, 0.2436, 0.6249], ["O", 0.8734, 0.6026, 0.8711], ["O", 0.7981, 0.2683, 0.7658], ["Al", 0.2889, 0.1657, 0.6974], ["Al", 0.6462, 0.799, 0.6226], ["Sc", 0.9579, 0.7351, 0.9033], ["Al", 0.0508, 0.0744, 0.7421], ["Al", 0.2009, 0.3102, 0.5418], ["O", 0.249, 0.8922, 0.8736], ["O", 0.9704, 0.9377, 0.4702], ["Al", 0.0011, 0.2863, 0.8569], ["O", 0.0271, 0.7141, 0.9594], ["O", 0.5367, 0.7175, 0.956], ["N", 0.3116, 0.1804, 0.894], ["Al", 0.1565, 0.1441, 0.9205], ["N", 0.6599, 0.7159, 0.7226], ["O", 0.3443, 0.8519, 0.7075], ["O", 0.7429, 0.9825, 0.7345], ["Al", 0.9036, 0.4031, 0.7729], ["Al", 0.4191, 0.937, 0.6665], ["N", 0.8308, 0.3232, 0.864], ["Al", 0.5867, 0.0072, 0.8378], ["O", 0.1613, 0.189, 0.7344], ["Al", 0.9321, 0.2748, 0.6904], ["Al", 0.9459, 0.3976, 0.5892], ["N", 0.3856, 0.6047, 0.708], ["O", 0.8531, 0.2635, 0.5713]]}, "definitions": "The barrier for holes is the channel's valence edge less the insulator's, and that for electrons is the insulator's conduction edge less the channel's. By our own rule, the glass's valence edge passes over one filled level for every 20 anions, which in oxides usually puts it 0.2 to 0.7 eV under the highest, and with nitrogen can put it further. Its conduction edge passes over up to as many empty levels that are spread over fewer than ten atoms.", "run_times": ["r²SCAN and HSE06 on the channel's crystal in our DFT code (8 atoms): 26 s on 16 vCPUs (Intel Xeon).", "melt, quench and vibrations of the glass with PET-MAD, 6 runs (123 atoms): 2,637 to 2,858 s each on 4 vCPUs (AMD EPYC).", "r²SCAN relaxation of the glass in our DFT code, 6 runs (123 atoms): 108 to 182 s each on 16 vCPUs (AMD EPYC).", "levels of the glass in our DFT code, once with HSE06 and twice with dielectric-dependent PBE0, 6 runs (123 atoms): 162 to 481 s each on 16 vCPUs (AMD EPYC, Intel Xeon).", "melt and quench of the insulator on the channel with PET-MAD, 10 runs (242 atoms): 594 to 1,226 s each on 16 vCPUs (AMD EPYC, Intel Xeon).", "r²SCAN relaxation of the stack in our DFT code, 10 runs (242 atoms): 80 to 140 s each on 16 vCPUs (AMD EPYC, Intel Xeon)."]}